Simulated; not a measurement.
{"property": "XPS core-level shifts at a defect", "host": "hexagonal La₂O₃", "formula": "La2O3", "space_group": "P-3m1", "defect": "Hf on a site of La next to Zr on a site of La", "symbol": "Hf_La–Zr_La(+2)", "charge": 2, "series": ["Core-level shifts of Hf in hexagonal La₂O₃", "Core-level shifts of Zr in hexagonal La₂O₃", "Core-level shifts of the host's atoms around a guest on a site of La next to Zr on a site of La in hexagonal La₂O₃"], "method": "Every value is calculated by DFT, and not measured, in the plane-wave PAW program VASP 6.6.1. The cell has 120 sites, on a lattice from r²SCAN in our DFT code, with one mean-value k-point, a cutoff of 410 eV and the PAW files Hf_sv_GW, La, O and Zr_sv. The start is the lowest state of this charge in an earlier search of many sites, shapes and spins, in r²SCAN and HSE06. Its relaxation is in the meta-GGA r²SCAN, as a closed shell. That state's bonds, charges and core levels are used to choose at most three atoms, within 5.5 Å of the defect. On that structure, r²SCAN, the screened hybrid HSE06 and the GGA PBEsol give each one's binding energy as the difference of two total energies (ΔSCF), without and with a whole core hole. Its electron leaves the cell, the valence electrons relax, and the atoms and the other core electrons are held. The hole has no spin, and there is no spin–orbit coupling. Such an energy holds a constant of the PAW file, so only its shift is given, from a reference in the same supercell. Our own code aligns each cell with the perfect one by its far atoms' core levels, and takes out the potential of a charged defect's images, as Kumagai and Oba's point charges (Phys. Rev. B 89, 195205) in the crystal's calculated static permittivity. Bader charges are from critic2, with the smooth valence density summed in the whole density's basins, so they can differ from all-electron ones. The warm-ups start from neutral atoms' density, which in a charged cell draws a harmless warning from VASP's mixer (BRMIX).", "definitions": "A positive shift is to a higher binding energy. It's that between two peaks of one sample, with one Fermi level, in the limit of few defects. A defect that moves the Fermi level also moves all the peaks together, which isn't counted. A charged defect's own potential is counted, with no screening by free carriers or by a nearby defect of the other sign. The initial-state part is from the Kohn–Sham core level in the ground state, and the screening part is the rest, which is negative where the electrons screen the hole better than at the reference. The final state is the one that an SCF with a closed shell reached, and there are no satellites, widths or intensities. Few atoms lie beside a dilute defect, so a shift doesn't show that its peak could be seen. A small v is a vacancy.", "lab_check": "This method missed its lab check, whose mark was a mean miss of 25%. On 36 shifts of a host's atom with one or two known bonds changed, r²SCAN's mean miss was 0.63 eV, or 56% of the measured shifts' mean size (59% in HSE06 and 52% in PBEsol). Of the 34 that were measured at 0.3 eV or more, it gave 33 the right sign and 1 almost no shift, but it gave the smaller shift of Si–H in silicon the wrong sign. All are lines of O, C, Si, Ge or As, so no metal's line was checked, and none was measured at a lone defect in a bulk crystal. They are of the same bond at a surface, at an interface or in a film, where its strain, screening and charge differ. Our shift was too large in 13 of the 14 where our defect was charged (mostly O–H), and too small in 15 of the 22 where it was neutral. On 6 shifts between two forms of a guest, mostly in heavily doped or implanted samples, r²SCAN's mean miss was 2.55 eV (89%), with every sign right. Most of that miss is from two shifts in SiO₂ between forms of opposite charge, which it made about 2.5 times too large.", "known_error": "In our tests in r²SCAN, a cell about twice as large moved 35 shifts at 16 charged defects by a mean 0.02 eV (1.5% of their mean size) and at most 0.08, and 12 shifts at 6 neutral ones by a mean 0.04 eV (6%) and at most 0.15, at a deep defect in silicon. A cutoff of 600 eV with harder PAW files for the light elements moved 20 shifts by a mean 0.01 eV (0.7%). Like atoms' core levels in the perfect cells differ by up to 0.04 eV, and mostly by under 0.01, so a shift of under 0.1 eV means little. Searching 61 defects again, with three times the random moves, found a lower state at 7 of their 183 stable charges (4%).", "notes": ["In our tests on a few gas molecules, this PAW file for Hf, with its frozen core, made Hf 4f shifts from the HfO₂ molecule's line about 0.3 eV (19%) larger than all-electron ΔSCF's in PySCF."], "lines": [{"line": "Hf 4f", "atom": "Hf2", "which": "the defect's own Hf", "neighbours_in_r²SCAN": "6 O at 2.11 to 2.16 Å", "Bader_charge_in_r²SCAN_e": 2.6, "against": "the line of Hf_La(+1) in the same crystal", "shift_eV": {"r²SCAN": 0.12, "HSE06": 0.12, "PBEsol": 0.11}, "agreement_between_methods": "The three methods agree on the sign. They span 0.01 eV, or 9% of their mean size.", "parts_in_r²SCAN_eV": {"initial_state": 0.11, "screening": 0.01}, "alignment_and_images_included_in_r²SCAN_eV": 0.05, "reference_sites_in_r²SCAN": [{"neighbours": "6 O at 2.11 to 2.17 Å", "Bader_charge_e": 2.59}]}, {"line": "Zr 3d", "atom": "Zr3", "which": "the defect's own Zr", "neighbours_in_r²SCAN": "5 O at 2.01 to 2.16 Å", "Bader_charge_in_r²SCAN_e": 2.55, "against": "the line of Zr_La(+1) in the same crystal", "shift_eV": {"r²SCAN": -0.08, "HSE06": -0.07, "PBEsol": -0.07}, "agreement_between_methods": "The three methods agree that it's within 0.1 eV of zero. They span 0.01 eV.", "parts_in_r²SCAN_eV": {"initial_state": -0.19, "screening": 0.11}, "alignment_and_images_included_in_r²SCAN_eV": 0.04, "reference_sites_in_r²SCAN": [{"neighbours": "6 O at 2.06 to 2.24 Å", "Bader_charge_e": 2.58}]}, {"line": "O 1s", "atom": "O10", "which": "the O whose bonds the defect changes most, or one of several such, which is on or near a site of its own, 2.2 Å from the nearest part of the defect", "neighbours_in_r²SCAN": "1 Hf at 2.16 Å, 1 Zr at 2.16 Å and 2 La at 2.53 Å", "Bader_charge_in_r²SCAN_e": -1.38, "against": "the line of O on the same kind of site in the perfect crystal", "shift_eV": {"r²SCAN": 0.64, "HSE06": 0.68, "PBEsol": 0.59}, "shift_from_the_mean_line_of_all_its_sites_eV": {"r²SCAN": 0.77, "HSE06": 0.81, "PBEsol": 0.71}, "agreement_between_methods": "The three methods agree on the sign. They span 0.09 eV, or 14% of their mean size.", "parts_in_r²SCAN_eV": {"initial_state": 0.53, "screening": 0.11}, "alignment_and_images_included_in_r²SCAN_eV": 0.08, "reference_sites_in_r²SCAN": [{"share": 0.33, "neighbours": "6 La at 2.73 Å", "Bader_charge_e": -1.44, "shift_from_the_mean_eV": -0.26}, {"is_this_atom's": true, "share": 0.67, "neighbours": "4 La at 2.37 to 2.45 Å", "Bader_charge_e": -1.36, "shift_from_the_mean_eV": 0.13}]}], "structure_in_r²SCAN": {"shape": "One O lies between the sites, with 1 Zr at 2.01 Å, 3 La at 2.45 to 2.72 Å and 4 O at 2.83 to 3.00 Å. One Hf lies on a 7-fold site of La, with 6 O at 2.11 to 2.16 Å. One Zr lies on a 7-fold site of La, with 5 O at 2.01 to 2.16 Å. A 4-fold site of O is empty, 1.07 Å from the O, 2.66 Å from the Hf and 2.46 Å from the Zr. The empty site of O is of kind 2 of 2, which has 4 La at 2.37 to 2.45 Å in the perfect crystal.", "largest_force_eV_per_Å": 0.03, "triplet_above_the_closed_shell_at_this_structure_and_k_point_eV": 4.27, "nearest_and_most_shifted_atoms": {"columns": "atom, x, y and z (Å from the defect's middle), Bader charge (e), and initial-state shift (eV; Hf 4f, La 3d, O 1s and Zr 3d) from its own site in the perfect crystal, or for one of the defect's own atoms from its reference", "rows": ["O1 0.000 0.268 -1.263 -1.35 +0.37", "Hf2 -0.001 0.697 2.357 +2.60 +0.11", "Zr3 0.001 -1.688 -0.793 +2.55 -0.19", "O4 1.794 -2.541 -0.256 -1.35 +0.59", "O5 -1.793 -2.541 -0.255 -1.35 +0.59", "O6 -1.591 1.613 1.322 -1.37 +0.36", "O7 1.591 1.613 1.323 -1.37 +0.36", "O8 0.001 -3.241 -2.262 -1.41 +0.45", "O9 0.000 2.488 3.532 -1.41 +0.54", "O10 0.000 -1.188 1.305 -1.38 +0.53", "O11 -1.556 -0.224 3.541 -1.41 +0.49", "O12 1.556 -0.225 3.540 -1.41 +0.49", "La13 -1.945 1.744 -1.057 +2.11 +0.39", "La14 1.946 1.744 -1.057 +2.11 +0.39", "La15 0.002 0.802 -3.933 +2.10 +0.17", "O16 2.400 -0.469 -2.572 -1.40 -0.07", "La17 2.005 -4.882 -0.964 +2.09 +0.47", "La18 -2.004 -4.883 -0.964 +2.09 +0.47"]}, "references": {"Hf_La(+1)": "One O lies between the sites, with 4 La at 2.30 to 2.57 Å and 3 O at 2.85 to 2.87 Å. One Hf lies on a 7-fold site of La, with 6 O at 2.11 to 2.17 Å. A 4-fold site of O is empty, 1.06 Å from the O and 2.64 Å from the Hf. Those two atoms are 3.70 Å apart. The empty site of O is of kind 2 of 2, which has 4 La at 2.37 to 2.45 Å in the perfect crystal.", "Zr_La(+1)": "One Zr lies on a 7-fold site of La, with 6 O at 2.06 to 2.24 Å."}, "primitive_cell_Å": ["3.9352 0.0000 0.0000", "-1.9676 3.4080 0.0000", "0.0000 0.0000 6.1270"], "supercell_matrix": [[2, 4, 0], [2, -2, 0], [-1, -2, -2]], "nearest_image_Å": 13.6}, "run_times": ["r²SCAN relaxation in VASP, with core levels and a triplet's single point, 3 runs (120 atoms): 3,326 to 4,998 s each on 16 vCPUs (AMD EPYC).", "r²SCAN relaxation of the perfect cell in VASP, with core levels (120 atoms): 1,021 s on 16 vCPUs (AMD EPYC).", "r²SCAN single point in VASP, and its Bader charges in critic2, 4 runs (120 atoms): 481 to 2,693 s each on 16 vCPUs (AMD EPYC).", "r²SCAN single points without a core hole and with each, in VASP, from a semilocal warm-up, 4 runs (120 atoms): 1,799 to 4,136 s each on 16 vCPUs (AMD EPYC, Intel Xeon).", "HSE06 single point without a core hole, in VASP, from a semilocal warm-up, 4 runs (120 atoms): 1,283 to 2,529 s each on 16 vCPUs (AMD EPYC, Intel Xeon).", "HSE06 single point with a core hole, in VASP, from a semilocal warm-up, 7 runs (120 atoms): 1,027 to 1,973 s each on 16 vCPUs (AMD EPYC, Intel Xeon).", "PBEsol single points without a core hole and with each, in VASP, from a semilocal warm-up, 4 runs (120 atoms): 351 to 1,117 s each on 16 vCPUs (AMD EPYC).", "PBEsol single point without a core hole, in VASP, from a semilocal warm-up (120 atoms): 292 s on 16 vCPUs (AMD EPYC)."]}